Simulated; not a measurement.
{"formula": "RbPo", "space_group": "Pbam", "property": "orbital make-up of the electronic states", "method": {"name": "r²SCAN+rVV10, with Löwdin's projections of the states", "program": "our DFT code", "known_error": "In our tests on 61 crystals, our DFT code and VASP agreed within 0.05 eV on a centre and 1 point on a share nine times in ten, but another choice of orbitals often changes a share by 10 to 60% of itself, and typically moves a centre by 0.1 eV, or by 0.3 for an early metal's d and 0.7 for a metal's p."}, "notes": ["Our DFT code projects the states on free atoms' orbitals, made orthogonal by Löwdin's method, and our own script averages over energy, so counts and shares are approximate.", "A shell's centre is the mean energy of the middle 80% of its filled states, over all its element's atoms, and its marks are the means around their 10% and 90% points. Its count includes its share of the bonds, so a formally empty shell has one too.", "Energies are from the valence-band top, and states are counted down to −17 eV. A shell may have gaps between its marks, so its centre is a mean and needn't be a level. Weight in a distant band can pull a mark far out, and the centre too.", "The shares of the highest filled and the lowest empty state are means over any states that are degenerate with them. Those within 0.3 eV can differ, since a flatter band nearby can outweigh that state.", "The rest of the states lies in shells that aren't named, such as most elements' outer s, or in no orbital, as between the atoms. Most metals' empty p shells aren't projected on, so their neighbours' counts and shares take in part of that weight.", "These states are calculated without spin–orbit coupling, which would split Po 6p and Rb 4p, and could mix or swap the make-up of the band edges.", "The remaining notes are on the crystal's structure and ground state.", "Nearly all the compounds of Po from which the hull is built are copies of like elements' compounds, so a missing competing phase is likelier than usual.", "The ground state's two gaps alone don't show whether spin–orbit coupling has inverted the bands.", "Without spin–orbit coupling, the gap in r²SCAN+rVV10 of a compound of Pb, Bi or Po can be far wider than the real one, as it is in PbTe and Bi₂Te₃.", "With spin–orbit coupling a gap in r²SCAN+rVV10 is usually too narrow, unless the bands are inverted, so it needn't be nearer the real one than the gap without."], "structure": {"cell": {"a": 5.79, "b": 11.145, "c": 5.052}, "sites": [["Rb", "4g", 0.1773, 0.1305, 0], ["Po", "4h", 0.1527, 0.388, 0.5]], "relaxed_in": "r²SCAN+rVV10", "starting_structure": "a guess, made by putting other elements into another crystal's structure, with its cell estimated from like compounds, by learned potentials and a fit to DFT's volumes"}, "values": {"filled_shells": {"Rb 4p": {"electrons_per_atom": 6.0, "centre_eV": -11.75, "lower_mark_eV": -12.2, "upper_mark_eV": -11.5}, "Po 6p": {"electrons_per_atom": 4.7, "centre_eV": -1.73, "lower_mark_eV": -3.1, "upper_mark_eV": -0.6}}, "shares_within_0.3_eV_of_the_valence_band_top_percent": {"Po 6p": 97, "the rest": 3}, "shares_within_0.3_eV_of_the_conduction_band_bottom_percent": {"Po 6p": 81, "the rest": 19}, "shares_of_the_highest_filled_state_percent": {"Po 6p": 99, "the rest": 1}, "shares_of_the_lowest_empty_state_percent": {"Po 6p": 72, "the rest": 28}}, "ground_state": {"method": "r²SCAN+rVV10", "program": "our DFT code", "energy_above_hull_meV_per_atom": 0, "magnetic_order": "none"}, "notes_on_the_results": {"notes": ["The highest energy at which Rb 4p holds most of the states is −11.37 eV, and the next band begins 7.85 eV above that."]}, "run_times": {"this_property": ["Our DFT code, r²SCAN+rVV10 single point with density of states (8 atoms, 90 k-points, 550-point k-mesh for the density of states): 22 s on 16 vCPUs (Intel Xeon)."]}}